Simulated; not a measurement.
{"formula": "RhPd6Ag", "space_group": "P4/mmm", "property": "magnetic moments under pressure", "method": {"name": "r²SCAN, from cells of slightly less and more volume with the shape and atoms relaxed, at 0 K", "program": "dft", "known_error": "In our tests of r²SCAN on three strongly magnetic metals, the net moment's fall with pressure was within 12% of the measured one in two of them, but three times too small in YFe₂, and in 29 crystals whose d ln m/d ln V was 1 or more, another meta-GGA found no magnetic order in half, and typically differed by a factor of two in the rest."}, "notes": ["The remaining notes are on the crystal's structure and ground state.", "r²SCAN can give a metal moments that are too large, or that the real one lacks, and can choose the wrong order."], "caution": "The crystal's structure or ground state is in some doubt; see the notes after the results.", "values": {"log_moment_slope_with_log_volume": 0.67, "hydrostatic_bulk_modulus_GPa": 175}, "structure": {"cell": {"a": 3.926, "c": 7.85}, "sites": [["Rh", "1a", 0, 0, 0], ["Pd", "1c", 0.5, 0.5, 0], ["Pd", "1d", 0.5, 0.5, 0.5], ["Pd", "4i", 0, 0.5, 0.2434], ["Ag", "1b", 0, 0, 0.5]], "relaxed_in": "r²SCAN", "starting_structure": "a calculated one from the Alexandria database"}, "ground_state": {"method": "r²SCAN", "program": "dft", "energy_above_hull_meV_per_atom": 38, "magnetic_order": "ferromagnetic"}, "notes_on_the_results": {"notes": ["With 2% less and more volume (steps of 0.02 in ln V), and the shape and atoms relaxed, in the same magnetic order, the pressure changes by +3.70 and −3.32 GPa, which is a bulk modulus of 175 GPa. Each 1% of volume changes a by 0.34% and c by 0.32%.", "The integral of the spin density's size, which is 0.50 μB per atom, changes by −1.51% when squeezed and by +1.18% when stretched, so d ln m/d ln V is 0.67. The net moment changes by −0.042 and +0.031 μB per formula unit.", "The remaining notes are on the crystal's structure and ground state.", "The ground state leaves out spin–orbit coupling, which is strong on Rh, and can change or remove the moments, and with them the order and any gap."]}, "run_times": {"this_property": ["r²SCAN relaxation in a fixed cell, 5 runs (8 atoms, 810 k-points, spin-polarised): from 10 s (2 steps) to 19 s (3 steps) on 16 vCPUs (AMD EPYC), summing to 69 s."]}}